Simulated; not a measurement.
{"formula": "Ba2BeSb2", "space_group": "Ibam", "property": "Bader charges", "method": {"name": "r²SCAN+rVV10, with Bader's analysis of the density", "program": "our DFT code", "known_error": "In our tests on over 100 crystals, our DFT code's and VASP's mean charges of an element differed by 0.01 e in the median, and by about 0.3 e at most, in perchlorates, where our DFT code's match a calculation with all the electrons."}, "notes": ["A Bader charge is not an oxidation state: in a salt it's usually smaller, and in an alloy it also counts how the atoms share the space.", "Our own script averages the atoms' charges, and gives any maximum of the density on a bond between two like atoms of a non-metal or metalloid to those atoms.", "The values leave out spin–orbit coupling.", "The remaining notes are on the crystal's structure and ground state.", "Without spin–orbit coupling, a narrow gap in r²SCAN+rVV10 of a compound of Sb, Te, Hg or Tl can be too wide as well as too narrow.", "With spin–orbit coupling a gap in r²SCAN+rVV10 is usually too narrow, so it needn't be nearer the real one than the gap without."], "values": {"mean_charges_e": {"Ba": 1.29, "Be": 1.31, "Sb": -1.95}, "mean_basin_volumes_Å3": {"Ba": 30.5, "Be": 4.7, "Sb": 51.5}}, "structure": {"cell": {"a": 7.118, "b": 13.997, "c": 6.774}, "sites": [["Ba", "8j", 0.2008, 0.3628, 0], ["Be", "4a", 0, 0, 0.25], ["Sb", "8j", 0.1916, 0.1042, 0]], "relaxed_in": "r²SCAN+rVV10", "starting_structure": "a calculated one, made by putting other elements into a structure from the Materials Project or the Crystallography Open Database and relaxing it with the learned potential PET-OMat"}, "ground_state": {"method": "r²SCAN+rVV10", "program": "our DFT code", "energy_above_hull_meV_per_atom": 20, "magnetic_order": "none"}, "run_times": {"this_property": ["Our DFT code, r²SCAN+rVV10 single point with Bader charges (10 atoms, 128 k-points): 30 s on 4 vCPUs (Intel Xeon)."]}}